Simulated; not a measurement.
{"formula": "Ca2LaGeS4Cl3", "space_group": "Cmc2_1", "property": "orbital make-up of the electronic states", "method": {"name": "r²SCAN, with Löwdin's projections of the states", "program": "our DFT code", "known_error": "In our tests on 61 crystals, our DFT code and VASP agreed within 0.05 eV on a centre and 1 point on a share nine times in ten, but another choice of orbitals often changes a share by 10 to 60% of itself, and typically moves a centre by 0.1 eV, or by 0.3 for an early metal's d and 0.7 for a metal's p."}, "notes": ["Our DFT code projects the states on free atoms' orbitals, made orthogonal by Löwdin's method, and our own script averages over energy, so counts and shares are approximate.", "A shell's centre is the mean energy of the middle 80% of its filled states, over all its element's atoms, and its marks are the means around their 10% and 90% points. Its count includes its share of the bonds, so a formally empty shell has one too.", "Energies are from the valence-band top, and states are counted down to −12 eV, or −17 for La 5d, Ge 4s, Ge 4p, S 3p and Cl 3p. A shell may have gaps between its marks, so its centre is a mean and needn't be a level. Weight in a distant band can pull a mark far out, and the centre too.", "The shares of the highest filled and the lowest empty state are means over any states that are degenerate with them. Those within 0.3 eV can differ, since a flatter band nearby can outweigh that state.", "The rest of the states lies in shells that aren't named, such as most elements' outer s, or in no orbital, as between the atoms. Most metals' empty p shells aren't projected on, so their neighbours' counts and shares take in part of that weight.", "The empty d shell of Ca is projected on for the shares, and not for the counts.", "The d shells of Ca and La are wide enough to take in part of the neighbours' states, so their weight in the filled states can be too high.", "The f shell of La is empty in the free atom, so its count is mixed in from other states, and its weight in the filled states depends much on the projection.", "r²SCAN puts the empty f levels of La too low, so their share of the lowest empty states can be too high.", "The remaining notes are on the crystal's structure and ground state.", "The gap in r²SCAN is typically 20 to 30% too narrow, by our tests."], "values": {"filled_shells": {"La 5d": {"electrons_per_atom": 1.6, "centre_eV": null, "lower_mark_eV": null, "upper_mark_eV": -0.8}, "La 4f": {"electrons_per_atom": 0.2, "centre_eV": -1.59, "lower_mark_eV": -3.7, "upper_mark_eV": -0.3}, "Ge 4s": {"electrons_per_atom": 1.2, "centre_eV": -9.39, "lower_mark_eV": -13.1, "upper_mark_eV": -6.2}, "Ge 4p": {"electrons_per_atom": 2.2, "centre_eV": null, "lower_mark_eV": null, "upper_mark_eV": -2.1}, "S 3p": {"electrons_per_atom": 4.8, "centre_eV": -1.56, "lower_mark_eV": -4.2, "upper_mark_eV": -0.3}, "Cl 3p": {"electrons_per_atom": 5.6, "centre_eV": -2.71, "lower_mark_eV": -3.6, "upper_mark_eV": -1.5}}, "shares_within_0.3_eV_of_the_valence_band_top_percent": {"S 3p": 86, "Cl 3p": 5, "Ca 3d": 4, "La 5d": 1, "La 4f": 1, "Ge 4p": 1, "the rest": 2}, "shares_within_0.3_eV_of_the_conduction_band_bottom_percent": {"La 4f": 23, "S 3p": 23, "Ge 4s": 19, "La 5d": 15, "Ca 3d": 7, "Ge 4p": 2, "Cl 3p": 1, "the rest": 9}, "shares_of_the_highest_filled_state_percent": {"S 3p": 86, "Ca 3d": 6, "Cl 3p": 4, "La 5d": 1, "Ge 4p": 1, "the rest": 2}, "shares_of_the_lowest_empty_state_percent": {"S 3p": 23, "Ge 4s": 21, "La 5d": 18, "La 4f": 15, "Ca 3d": 8, "Ge 4p": 2, "Cl 3p": 2, "the rest": 10}}, "structure": {"cell": {"a": 9.405, "b": 17.406, "c": 6.357}, "sites": [["Ca", "8b", 0.2137, 0.0811, 0], ["La", "4a", 0, 0.3074, 0.0074], ["Ge", "4a", 0, 0.1578, 0.5753], ["S", "4a", 0, 0.0396, 0.7027], ["S", "4a", 0, 0.1629, 0.2254], ["S", "8b", 0.1857, 0.216, 0.7228], ["Cl", "4a", 0, 0.3761, 0.4184], ["Cl", "8b", 0.1792, 0.437, 0.8977]], "relaxed_in": "r²SCAN", "starting_structure": "a calculated one from the Materials Project"}, "ground_state": {"method": "r²SCAN", "program": "our DFT code", "energy_above_hull_meV_per_atom": 0, "magnetic_order": "none"}, "notes_on_the_results": {"notes": ["Part of La 5d lies far down, among the s bands, which pull its lower mark down to −12.9 eV, and can pull its centre too, which comes out at −3.53 eV, so neither is given as a value.", "Part of Ge 4p lies far down, among the s bands, which pull its lower mark down to −11.6 eV, and can pull its centre too, which comes out at −5.84 eV, so neither is given as a value."]}, "run_times": {"this_property": ["Our DFT code, r²SCAN single point with density of states, 2 runs (22 atoms, 36 k-points, 441-point k-mesh for the density of states): 63 s to 2.2 min each on 16 vCPUs.", "Of these, the runs added for the analysis of the shells (methods run: r²SCAN) used 17 vCPU-minutes.", "Of these, the runs added for the analysis of the band edges (methods run: r²SCAN) used 36 vCPU-minutes.", "A calculation may also rest on runs that weren't added for it."]}}